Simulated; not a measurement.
{"formula": "BaLa3Cr3TiO12", "space_group": "Pmmm", "property": "altermagnetism and spin splitting", "method": {"name": "r²SCAN+U (U = 1 eV on Cr and 1.4 eV on Ti)", "program": "dft", "known_error": "Its classing of a given order agreed with a second analysis for all 137 antiferromagnets in our tests, so it is as sure as the calculated order and structure."}, "notes": ["The remaining notes are on the crystal's structure and ground state.", "In our tests on oxides, the gap in r²SCAN with a U missed measured ones by 0.5 eV on average, and was about as often too wide as too narrow.", "r²SCAN+U can choose the wrong magnetic order, or give one to a crystal that really has none."], "structure": {"cell": {"a": 3.905, "b": 5.549, "c": 11.009}, "sites": [["Ba", "1a", 0, 0, 0], ["La", "1c", 0, 0, 0.5], ["La", "2r", 0, 0.5, 0.2565], ["Cr", "1h", 0.5, 0.5, 0.5], ["Cr", "2s", 0.5, 0, 0.2521], ["Ti", "1f", 0.5, 0.5, 0], ["O", "1e", 0, 0.5, 0], ["O", "1g", 0, 0.5, 0.5], ["O", "2q", 0, 0, 0.2608], ["O", "4v", 0.5, 0.2508, 0.376], ["O", "4v", 0.5, 0.2628, 0.1303]], "relaxed_in": "r²SCAN+U (U = 1 eV on Cr and 1.4 eV on Ti)", "starting_structure": "a calculated one from the Materials Project"}, "values": {"is_altermagnet": false, "largest_spin_moment_within_a_sphere_μB": 2.33}, "ground_state": {"method": "r²SCAN+U", "program": "dft", "energy_above_hull_meV_per_atom": 26, "magnetic_order": "antiferromagnetic"}, "notes_on_the_results": {"notes": ["In the calculated order, spins are opposed in all of the Cr1–Cr2 pairs at 3.89 Å and in all of the Cr1–Cr1 pairs at 3.91 Å. An element's sites are numbered as they come in the structure. The real crystal's pattern can be another.", "It isn't an altermagnet, since a translation takes one spin's atoms to the other's, which makes the two spins' bands the same at every k-point. None of the orders that were searched is one."]}}